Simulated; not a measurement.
{"formula": "NiAsP", "space_group": "Pmn2_1", "property": "orbital make-up of the electronic states", "method": {"name": "r²SCAN, with Löwdin's projections of the states", "program": "our DFT code", "known_error": "In our tests on 61 crystals, our DFT code and VASP agreed within 0.05 eV on a centre and 1 point on a share nine times in ten, but another choice of orbitals often changes a share by 10 to 60% of itself, and typically moves a centre by 0.1 eV, or by 0.3 for an early metal's d and 0.7 for a metal's p."}, "notes": ["Our DFT code projects the states on free atoms' orbitals, made orthogonal by Löwdin's method, and our own script averages over energy, so counts and shares are approximate.", "A shell's centre is the mean energy of the middle 80% of its filled states, over all its element's atoms, and its marks are the means around their 10% and 90% points. Its count includes its share of the bonds, so a formally empty shell has one too.", "Energies are from the Fermi level, and states are counted down to −12 eV, or −17 for As 4s, As 4p and P 3p. A shell may have gaps between its marks, so its centre is a mean and needn't be a level. Weight in a distant band can pull a mark far out, and the centre too.", "Densities of states are of both spins, and are converged to about 5%, except beside narrow peaks and in dips. Those at the Fermi level are averaged over about 0.1 eV, so beside a steep edge they take in its tail.", "The rest of the states lies in shells that aren't named, such as most elements' outer s, or in no orbital, as between the atoms. Most metals' empty p shells aren't projected on, so their neighbours' counts and shares take in part of that weight."], "structure": {"cell": {"a": 3.512, "b": 4.56, "c": 5.609}, "sites": [["Ni", "2a", 0, 0.2321, 0], ["As", "2a", 0, 0.4512, 0.3785], ["P", "2a", 0, 0.0453, 0.6302]], "relaxed_in": "r²SCAN", "starting_structure": "a calculated one, made by putting other elements into a structure from the Materials Project or the Crystallography Open Database and relaxing it with the learned potential PET-OMat"}, "values": {"filled_shells": {"Ni 3d": {"electrons_per_atom": 8.7, "centre_eV": -3.2, "lower_mark_eV": -4.9, "upper_mark_eV": -2.1}, "As 4s": {"electrons_per_atom": 1.7, "centre_eV": -11.42, "lower_mark_eV": -14.0, "upper_mark_eV": -5.8}, "As 4p": {"electrons_per_atom": 3.4, "centre_eV": -4.08, "lower_mark_eV": -8.7, "upper_mark_eV": -1.3}, "P 3p": {"electrons_per_atom": 3.5, "centre_eV": -4.13, "lower_mark_eV": -8.3, "upper_mark_eV": -1.3}}, "states_at_the_fermi_level_per_eV_per_atom": 0.31, "mean_states_per_eV_per_atom_in_ranges_from_the_fermi_level": {"−1.5 to 0 eV": 0.29, "−0.3 to 0 eV": 0.22, "0 to 0.3 eV": 0.35, "0 to 1.5 eV": 0.41}, "shares_at_the_fermi_level_percent": {"Ni 3d": 38, "P 3p": 24, "As 4p": 23, "As 4s": 6, "the rest": 9}, "states_at_the_fermi_level_per_eV_per_atom_of_its_element": {"Ni 3d": 0.36, "As 4s": 0.052, "As 4p": 0.21, "P 3p": 0.23}}, "ground_state": {"method": "r²SCAN", "program": "our DFT code", "energy_above_hull_meV_per_atom": 21, "magnetic_order": "none"}, "notes_on_the_results": {"notes": ["Within 1.5 eV of the Fermi level the density of states, per eV and atom and averaged over about 0.1 eV, is highest (0.60) at the lower end of that range. Within 1.5 eV of the Fermi level it is lowest (0.19) at −0.25 eV."]}, "run_times": {"this_property": ["Our DFT code, r²SCAN single point with density of states (6 atoms, 560 k-points, 3,420-point k-mesh for the density of states): 23 s on 16 vCPUs (AMD EPYC)."]}}